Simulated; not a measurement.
{"formula": "C4H12AgNSe5", "space_group": "Cc", "property": "band gap under pressure", "method": {"name": "r²SCAN+rVV10, from cells of slightly less and more volume with the shape and atoms relaxed, at 0 K", "program": "dft", "known_error": "In our tests of r²SCAN on nine mostly stiff crystals without moments, the gap's dE/d ln V was on average 1.0 eV from the measured one and its dE/dP 7 meV per GPa, though a soft crystal's error per GPa can be many times that."}, "notes": ["Its molecules, chains or layers are only weakly bound to one another, so the modulus, and any slope per GPa, is rough.", "The remaining notes are on the crystal's structure and ground state.", "r²SCAN+rVV10 puts Cu's and Ag's filled d levels too high, so such a compound's gap is typically 0.6 to 1.1 eV too narrow, and can close."], "caution": "Some of these results are doubtful; see the notes after them.", "values": {"gap_slope_with_pressure_meV_per_GPa": -32.3, "gap_slope_with_log_volume_eV": 0.39, "least_direct_gap_slope_with_log_volume_eV": 0.32, "hydrostatic_bulk_modulus_GPa": 12.1}, "structure": {"cell": {"a": 11.196, "b": 18.442, "c": 7.407, "beta": 125.62}, "sites": [["Ag", "4a", -0.0115, 0.0174, -0.0124], ["C", "4a", 0.0475, 0.3138, 0.0404], ["C", "4a", 0.0638, 0.3145, 0.7261], ["C", "4a", 0.0893, 0.4275, 0.9175], ["C", "4a", 0.2827, 0.3358, 0.1015], ["N", "4a", 0.1208, 0.3481, 0.946], ["H", "4a", 0.07, 0.2558, 0.0564], ["H", "4a", 0.0858, 0.2564, 0.7512], ["H", "4a", 0.0928, 0.338, 0.2025], ["H", "4a", 0.1209, 0.3392, 0.6626], ["H", "4a", 0.1363, 0.4509, 0.0809], ["H", "4a", 0.1411, 0.4509, 0.844], ["H", "4a", 0.3018, 0.2775, 0.112], ["H", "4a", 0.3214, 0.3579, 0.2633], ["H", "4a", 0.3365, 0.3629, 0.0364], ["H", "4a", 0.4299, 0.1758, 0.4271], ["H", "4a", 0.4462, 0.1749, 0.1146], ["H", "4a", 0.4705, 0.0651, 0.3095], ["Se", "4a", 0.1714, 0.1191, 0.0222], ["Se", "4a", 0.2102, 0.1512, 0.541], ["Se", "4a", 0.223, 0.065, 0.789], ["Se", "4a", 0.3416, 0.432, 0.6363], ["Se", "4a", 0.4594, 0.3205, 0.7958]], "relaxed_in": "r²SCAN+rVV10", "starting_structure": "a calculated one from the Materials Project"}, "ground_state": {"method": "r²SCAN+rVV10", "program": "dft", "energy_above_hull_meV_per_atom": 89, "band_gap_eV": 1.27, "magnetic_order": "none"}, "notes_on_the_results": {"notes": ["With 2% less and more volume (steps of 0.02 in ln V), and the shape and atoms relaxed, the pressure changes by +0.26 and −0.22 GPa, which is a bulk modulus of 12.1 GPa. Each 1% of volume changes a by 0.31%, b by 0.34% and c by 0.34%, and the angles too.", "The r²SCAN+rVV10 gap changes by −8 meV when squeezed and by +8 meV when stretched, so dE/d ln V is 0.39 eV and dE/dP is −32.3 meV per GPa.", "The least direct gap changes by −6 meV when squeezed and by +6 meV when stretched, so its dE/d ln V is 0.32 eV and its dE/dP is −26.5 meV per GPa.", "Its elastic constants didn't settle whether the structure is mechanically stable, and these results are for it with its symmetry kept.", "A slope of under 1 eV in the volume is within the method's error, so even its sign is unsure."]}, "run_times": {"this_property": ["r²SCAN+rVV10 relaxation in a fixed cell, 9 runs (46 atoms, 60 k-points): from 64 s (1 step) to 4.2 min (9 steps) on 16 vCPUs (Intel Xeon), summing to 23 min.", "r²SCAN+rVV10 single point with band energies, 3 runs (46 atoms, 16 k-points, bands at 41 k-points): 31 to 50 s each on 16 vCPUs (Intel Xeon), summing to 2.2 min.", "Together these used 6.8 vCPU-hours."]}}